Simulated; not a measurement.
{"formula": "Rb2Ga4O7", "space_group": "P-31m", "property": "spin–orbit splittings at the band edges", "method": {"name": "r²SCAN with spin–orbit coupling", "program": "dft", "known_error": "In our tests on 11 semiconductors with no atom heavier than tellurium, r²SCAN's split-off energies were typically 5% under the measured ones (in Carrier and Wei, arXiv:cond-mat/0403409), while its gaps are usually too narrow, and its spin splittings have had only one test against measurement (Sakano et al., arXiv:1205.3005)."}, "notes": ["The bands, and so the gap, were made self-consistent with spin–orbit coupling, with no atom moved.", "The crystal has an inversion, which with time reversal keeps every level twofold, so no band's spins are split.", "The remaining notes are on the crystal's structure and ground state.", "The gap in r²SCAN is typically 20 to 30% too narrow, by our tests."], "values": {"r²SCAN_gap_without_the_coupling_eV": 3.67, "r²SCAN_gap_with_the_coupling_eV": 3.66, "valence_top_at": "Γ", "conduction_bottom_at": "Γ", "valence_spin_splitting_meV": 0, "valence_spin_splitting_coefficient_α_eV_Å": 0, "conduction_spin_splitting_meV": 0, "conduction_spin_splitting_coefficient_α_eV_Å": 0}, "structure": {"cell": {"a": 5.177, "c": 6.901}, "sites": [["Rb", "2c", "1/3", "2/3", 0], ["Ga", "2d", "1/3", "2/3", 0.5], ["Ga", "2e", 0, 0, 0.272], ["O", "1a", 0, 0, 0], ["O", "6k", 0.3486, 0, 0.3416]], "relaxed_in": "r²SCAN", "starting_structure": "a calculated one, made by putting other elements into a structure from the Materials Project or the Crystallography Open Database and relaxing it with the learned potential PET-OMat"}, "ground_state": {"method": "r²SCAN", "program": "dft", "energy_above_hull_meV_per_atom": 30, "magnetic_order": "none"}, "notes_on_the_results": {"notes": ["Without the coupling, neither edge is a threefold level that lies clear of the other bands, so no split-off energy is given."]}, "run_times": {"this_property": ["r²SCAN+SOC single point with band energies (13 atoms, 81 k-points, with a search for the band edges over many further k-points): 8 s on 16 vCPUs (Intel Xeon)."]}}